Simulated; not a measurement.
{"series": "Capture at the levels of B_N in cubic BN", "what_changes": "the charge", "about": "These values are gathered from the members' own records, and the series may have further members that aren't given here. A pair of members is compared in the methods that have both. The methods disagree on it if two put it in opposite orders, each by more than any stated margin, and it's otherwise too close to tell if one is within that margin. Signs are counted likewise. A percentage is null where the mean size is within the margin. Agreement between methods doesn't show that they're right.", "quantities": [{"quantity": "the level above the valence band, in eV", "methods_and_checks": ["DFT, in supercells of 120 to 224 sites, with the screened hybrid HSE06, r²SCAN with 1/ε∞ of exact exchange (DD-r²SCAN), the middle-range hybrid HISS and plain r²SCAN. Each has its own band edges and its own curves, along the line between the two charges' minima. A small v is a vacancy. HSE06's levels passed their lab check, missing 55 measured ones, mostly in Si, Ge and GaN, by 0.13 eV on average (10% of the gap), while HISS's and r²SCAN's failed it. HSE06's differences within a host missed by 0.14 eV, nearly their own mean size, its only three in oxides were about 0.4 eV too shallow, and no gate oxide or silicon nitride was checked."], "members": [{"member": "(+4/+3)", "note": "+3 is never the stable charge. Its own record has further notes.", "HSE06": 0.71, "DD-r²SCAN": 1.11, "HISS": 1.18, "r²SCAN": 0.06}, {"member": "(+2/+1)", "note": "Its own record has further notes. It's outside the gap in r²SCAN.", "HSE06": 0.34, "r²SCAN": -0.11}, {"member": "(+1/0)", "note": "Its own record has further notes.", "HSE06": 1.34, "DD-r²SCAN": 1.66, "HISS": 1.71, "r²SCAN": 0.81}, {"member": "(0/-1)", "note": "Its own record has further notes.", "HSE06": 2.54, "DD-r²SCAN": 2.94, "HISS": 2.96, "r²SCAN": 2.02}, {"member": "(-1/-2)", "note": "Its own record has further notes.", "HSE06": 3.84, "DD-r²SCAN": 4.28, "HISS": 4.34, "r²SCAN": 3.28}]}, {"quantity": "the mean of the two charges' relaxation energies, in eV", "methods_and_checks": ["DFT, in supercells of 120 to 224 sites, with the screened hybrid HSE06, r²SCAN with 1/ε∞ of exact exchange (DD-r²SCAN), the middle-range hybrid HISS and plain r²SCAN. Each has its own band edges and its own curves, along the line between the two charges' minima. A small v is a vacancy. These missed their lab check: 20 in HSE06, mostly in GaN, were too large by 0.17 eV on average (53% of their mean), as an offset and not a factor, though changes within a host were good to 28%."], "members": [{"member": "(+4/+3)", "note": "+3 is never the stable charge. Its own record has further notes.", "HSE06": 1.73, "DD-r²SCAN": 1.8, "HISS": 1.86, "r²SCAN": 1.61}, {"member": "(+2/+1)", "note": "Its own record has further notes.", "HSE06": 0.85, "DD-r²SCAN": 0.91, "HISS": 1.09, "r²SCAN": 0.61}, {"member": "(+1/0)", "note": "Its own record has further notes. DD-r²SCAN's rests on an extended curve. In HSE06, DD-r²SCAN and HISS B_N(+1) changes its electronic state on the way to the valence band, probably as its remaining electron hops to the carrier's atom.", "HSE06": 1.06, "DD-r²SCAN": 1.18, "r²SCAN": 0.86}, {"member": "(0/-1)", "note": "Its own record has further notes.", "DD-r²SCAN": 0.81, "HISS": 0.85, "r²SCAN": 0.73}, {"member": "(-1/-2)", "note": "Its own record has further notes.", "DD-r²SCAN": 0.82, "HISS": 0.84}]}, {"quantity": "the classical barrier to capturing an electron, in eV, where the level is in the gap and the curves give one under 2.5", "methods_and_checks": ["DFT, in supercells of 120 to 224 sites, with the screened hybrid HSE06, r²SCAN with 1/ε∞ of exact exchange (DD-r²SCAN), the middle-range hybrid HISS and plain r²SCAN. Each has its own band edges and its own curves, along the line between the two charges' minima. A small v is a vacancy. These missed their lab check: half of 16 in HSE06 were 0.12 to 2.3 eV where the measured activation energy is under 0.09, so a high one doesn't show that the real capture is slow."], "members": [{"member": "(+4/+3)", "note": "+3 is never the stable charge. Its own record has further notes. HSE06's is not found, as too few points count."}, {"member": "(+2/+1)", "note": "Its own record has further notes. HSE06's is over 2.5."}, {"member": "(+1/0)", "note": "Its own record has further notes. HSE06's, HISS's and r²SCAN's rest on an extended curve."}, {"member": "(0/-1)", "note": "Its own record has further notes. HSE06's, DD-r²SCAN's, HISS's and r²SCAN's rest on an extended curve."}, {"member": "(-1/-2)", "note": "Its own record has further notes."}]}, {"quantity": "the classical barrier to capturing a hole, in eV, where the level is in the gap and the curves give one under 2.5", "methods_and_checks": ["DFT, in supercells of 120 to 224 sites, with the screened hybrid HSE06, r²SCAN with 1/ε∞ of exact exchange (DD-r²SCAN), the middle-range hybrid HISS and plain r²SCAN. Each has its own band edges and its own curves, along the line between the two charges' minima. A small v is a vacancy. These missed their lab check: half of 16 in HSE06 were 0.12 to 2.3 eV where the measured activation energy is under 0.09, so a high one doesn't show that the real capture is slow."], "members": [{"member": "(+4/+3)", "note": "+3 is never the stable charge. Its own record has further notes.", "HISS": 0.09}, {"member": "(+2/+1)", "note": "Its own record has further notes.", "HSE06": 0.08, "DD-r²SCAN": 0.01, "HISS": 0.04}, {"member": "(+1/0)", "note": "Its own record has further notes. HSE06's, DD-r²SCAN's, HISS's and r²SCAN's rest on an extended curve. In HSE06, DD-r²SCAN and HISS B_N(+1) changes its electronic state on the way to the valence band, probably as its remaining electron hops to the carrier's atom.", "HSE06": 0.07, "r²SCAN": 0.02}, {"member": "(0/-1)", "note": "Its own record has further notes. HSE06's, DD-r²SCAN's, HISS's and r²SCAN's rest on an extended curve."}, {"member": "(-1/-2)", "note": "Its own record has further notes. HSE06's is over 2.5."}]}]}